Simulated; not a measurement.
{"formula": "Fe3Al2Si3O12", "space_group": "Ia-3d", "property": "relaxed structure and ground state", "method": {"name": "r²SCAN", "program": "dft", "in_general": "The crystal is relaxed with density functional theory in a plane-wave PAW code, using r²SCAN, a meta-GGA functional, with spin. DFT starts from a learned potential's guess (PET-MAD or PET-OMat) where that lies near the starting structure, and from the starting structure too where the guess goes far. A few collinear magnetic orders are tried wherever a moment survives, and the relaxation keeps the starting symmetry unless such an order lowers it. All this is at 0 K, for perfectly ordered crystals, without zero-point energy, spin–orbit coupling, a Hubbard U or long-range dispersion forces."}, "caution": "Some of these results are doubtful; see the notes after them.", "structure": {"cell": {"a": 11.515}, "sites": [["Fe", "24c", 0.125, 0, 0.25], ["Al", "16a", 0, 0, 0], ["Si", "24d", 0.375, 0, 0.25], ["O", "96h", 0.0341, 0.0491, 0.6527]], "relaxed_in": "r²SCAN", "starting_structure": "a measured one from the Crystallography Open Database", "before_relaxation": {"space_group": "Ia-3d", "cell": {"a": 11.525}, "sites": [["Fe", "24c", 0.125, 0, 0.25], ["Al", "16a", 0, 0, 0], ["Si", "24d", 0.375, 0, 0.25], ["O", "96h", 0.034, 0.049, 0.6528]]}}, "values": {"volume_Å3_per_atom": 9.54, "density_g_per_cm3": 4.33, "formation_energy_eV_per_atom": -2.558, "cohesive_energy_eV_per_atom": 6.02, "band_gap_eV": 0.85, "least_direct_gap_eV": 0.85, "magnetic_order": "ferrimagnetic", "net_spin_moment_μB_per_formula_unit": 4.0, "largest_atomic_spin_moment_μB": 3.53}, "measured": ["Measured at 293 K: a = 11.525 Å (Physics and Chemistry of Minerals 19, 121, 1992; COD 9006109). That crystal was made under high pressure. The relaxed volume is 0.3% smaller. In the measured cell, the relaxed fractional coordinates put every atom within 0.01 Å of its measured place."], "notes_on_the_results": {"notes": ["Relaxed Fe₃Al₂Si₃O₁₂: space group Ia-3d, 80 atoms in the primitive cell, 9.54 Å³ per atom, 4.33 g/cm³", "Neighbours: Fe has 8 O (4 at 2.22 and 4 at 2.37 Å). Al has 6 O at 1.89 Å [AlO₆ octahedron]. Si has 4 O at 1.63 Å [SiO₄ tetrahedron, angles 100 to 114°]. O has 1 Si at 1.63 Å, 1 Al at 1.89 Å (Si–O–Al 132°) and 2 Fe at 2.22 and 2.37 Å. The shortest Fe–Si distance is 2.88 Å, Fe–Al 3.22 Å, Al–Si 3.22 Å, Fe–Fe 3.53 Å and Si–Si 3.53 Å.", "Formation energy: −2.558 eV per atom, from ferromagnetic bcc Fe (space group Im-3m), fcc Al (space group Fm-3m), Si (space group Fd-3m) and O₂ molecules.", "Magnetism: undecided, since the lowest states are too close to rank with confidence. One has opposed spins and no net moment, and the results here are for another, which is ferrimagnetic, with a net moment of 4.00 μB per formula unit (μ₀M = 0.244 T). Spins are opposed in half of the Fe–Fe pairs at 3.53 Å. The moments within atomic spheres, whose radii are about 0.4 of each atom's shortest bond and so grow with it, are Fe 3.53, 3.49 and −3.50; O 0.05, 0.00 and −0.05 μB.", "This is the lowest state found from 22 collinear starts. On the structure to which parallel spins first relaxed, rougher runs with fewer k-points give the states these energies in meV per Fe, by the share of Fe–Fe pairs that are opposed: 2/3 at 3.53 Å and 2/3 at 6.44 Å, −8.5; 7/12 at 3.53 Å and 2/3 at 6.44 Å, −8.1; 2/3 at 3.53 Å and half at 6.44 Å, −8.1; half at 3.53 Å and all at 6.44 Å, −7.9; this order (half at 3.53 Å and 2/3 at 6.44 Å), −7.8; parallel, 0. With each relaxed and with the full k-points, this state lies 3.7 meV per Fe below parallel spins. The order that is lowest in the list has no final run to set against this one, so the pattern of the opposed spins is in doubt. The list leaves out further states, from −7.9 up.", "Parallel spins gain 11.4 meV per Fe by a distortion that changes the crystal's symmetry, to which an opposed order led, and the comparison allows for that.", "This order shifts atoms by up to 0.05 Å, which is averaged out in the structure above.", "Band gap (r²SCAN): 0.85 eV, direct, at N. Both edges belong to the minority spin. The valence bands are as high at H, to within 0.01 eV."], "on_the_method": {"caveats": ["The order that is lowest in the list has no final run to set against this one, so the pattern of the opposed spins is in doubt.", "Its ground state is ferrimagnetic by opposed spins, unequal in size or number, on sites that are all alike in the starting structure."]}}, "run_times": {"this_calculation": ["The learned potential PET-OMat, first guess at the structure, which DFT may not use (80 atoms): 12 s on 4 vCPUs (Intel Xeon).", "r²SCAN single point, 32 runs: from 16 s (80 atoms, 3×3×3 k-mesh, spin-polarised, light settings) to 20 min (80 atoms, 4×4×4 k-mesh, spin-polarised) on 16 vCPUs, summing to 59 min.", "r²SCAN relaxation, 5 runs (80 atoms, spin-polarised): from 29 s (3×3×3 k-mesh, 5 steps) to 4.5 min (3×3×3 k-mesh, 8 steps) on 16 vCPUs, summing to 15 min.", "r²SCAN single point with band energies, 3 runs (80 atoms, 4×4×4 k-mesh, spin-polarised): from 3.3 min (bands at 55 k-points) to 5.7 min (bands at 51 k-points) on 16 vCPUs, summing to 13 min.", "Together these used 23 vCPU-hours."]}}